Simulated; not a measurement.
{"formula": "Sr8Mn3RuO16", "space_group": "I4/mmm", "property": "magnetic ground state among collinear orders", "method": {"name": "r²SCAN+U (U = 1.7 eV on Mn)", "program": "dft", "known_error": "On oxides and halides with a U in our tests, it told rightly whether a magnet has a net moment or is an antiferromagnet in 158 of 184, missed measured ordered moments by 0.3 μB on average, and gave an order to 10 of 11 that really have none. Its competing phases and elements may have used one too. Put on one zero, their energies agreed within 0.13 meV per atom in nine of ten, but about one magnetic run in fifty ended in another state."}, "notes": ["The moments are spins alone, and a site's is that within a sphere whose radius is about 0.4 of its atom's shortest bond. That holds only a third to three quarters of a 4d or 5d ion's spin.", "A label such as Mn1 counts that element's sites, in the structure's order."], "caution": "Some of these results are doubtful; see the notes after them.", "structure": {"cell": {"a": 5.462, "c": 24.91}, "sites": [["Sr", "4e", 0, 0, 0.1793], ["Sr", "4e", 0, 0, 0.3194], ["Sr", "8g", 0, 0.5, 0.0741], ["Mn", "2a", 0, 0, 0], ["Mn", "4d", 0, 0.5, 0.25], ["Ru", "2b", 0, 0, 0.5], ["O", "4e", 0, 0, 0.0778], ["O", "4e", 0, 0, 0.4204], ["O", "8f", 0.25, 0.25, 0.25], ["O", "8g", 0, 0.5, 0.1717], ["O", "8h", 0.2511, 0.2511, 0]], "relaxed_in": "r²SCAN+U (U = 1.7 eV on Mn)", "starting_structure": "a guess, made by putting other elements into another crystal's structure, and relaxing or resizing it with learned potentials"}, "values": {"magnetic_order": "antiferromagnetic", "kind_of_order_is_decided_in_this_method": false, "net_moment_μB_per_formula_unit": 0.0, "site_moments_μB": {"Mn1": [3.03, -3.03], "Mn2": [2.8, -2.8], "Ru": [1.52, -1.52], "O2": [0.1, -0.1], "O5": [0.13, -0.13]}, "list_of_orders": [{"order": "Mn opposed to Ru (spins opposed in all of the Mn1–Ru pairs at 3.86 Å, none of the Mn2–Mn2 pairs at 3.86 Å and none of the Mn1–Mn2 pairs at 6.79 Å)", "energy_meV_per_magnetic_atom": -16.8}, {"order": "spins opposed in all of the Mn1–Ru pairs at 3.86 Å, none of the Mn2–Mn2 pairs at 3.86 Å and half of the Mn1–Mn2 pairs at 6.79 Å", "energy_meV_per_magnetic_atom": -16.6}, {"order": "spins opposed in all of the Mn1–Ru pairs at 3.86 Å, none of the Mn2–Mn2 pairs at 3.86 Å and all of the Mn1–Mn2 pairs at 6.79 Å", "energy_meV_per_magnetic_atom": -16.5}, {"order": "the ground state's order (spins opposed in half of the Mn1–Ru pairs at 3.86 Å, half of the Mn2–Mn2 pairs at 3.86 Å and half of the Mn1–Mn2 pairs at 6.79 Å)", "energy_meV_per_magnetic_atom": -3.4}, {"order": "parallel spins", "energy_meV_per_magnetic_atom": 0}, {"order": "spins opposed in all of the Mn1–Ru pairs at 3.86 Å, all of the Mn2–Mn2 pairs at 3.86 Å and half of the Mn1–Mn2 pairs at 6.79 Å", "energy_meV_per_magnetic_atom": 42}]}, "ground_state": {"method": "r²SCAN+U", "program": "dft", "energy_above_hull_meV_per_atom": 2}, "notes_on_the_results": {"notes": ["By their coarse meshes of k-points, the list's energies can be several meV off.", "The magnetic order is undecided, since the lowest states are too close to rank with confidence. One of them has a net moment of 7.0 μB per formula unit, and the values are for another. Spins are opposed in half of the Mn1–Ru pairs at 3.86 Å and in half of the Mn2–Mn2 pairs at 3.86 Å. The spins form (110) layers 1.9 Å apart, two up and two down. The pairs that O bridges at over 140° are Mn–O–Mn at 3.86 Å (180°), half opposed; and Mn–O–Ru at 3.86 Å (180°), half opposed.", "This is the lowest state found from 12 collinear starts. The list's distances and energies, per Mn or Ru atom, are from rougher runs with fewer k-points, on the structure relaxed from parallel spins. With the two compared states relaxed and with the full k-points, this state lies 25 meV per Mn or Ru atom below parallel spins. The order that is lowest in the list has no final run to set against this one, so the pattern of the opposed spins is in doubt. The list leaves out further states, from +0.1 up.", "In its magnetic order, a distortion strains the crystal by up to 0.9%, which is averaged out in the structure that is given. Before that averaging, Mn1 has 6 O (2 at 1.91, 2 at 1.94 and 2 at 1.96 Å); Mn2 has 6 O (2 at 1.91 and 4 at 1.95 Å).", "The electrons with a U may settle in several states, and this is the lowest that a search found in this cell.", "The crystal comes out as a metal with its U, which suits insulators: a U favours moments, and an order of charges or orbitals that would open a gap can be missed.", "The ground state leaves out spin–orbit coupling, which is strong on Ru, and can change or remove the moments, and with them the order and any gap."]}}